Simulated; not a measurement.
{"formula": "La5RuIn2", "space_group": "Pbam", "property": "Mössbauer parameters", "of": {"nucleus": "99Ru"}, "method": {"name": "r²SCAN", "program": "dft", "known_error": "In our tests its isomer shifts missed 11 measured ones by 0.06 mm/s on average, of a range of 1.9."}, "notes": ["The parameters are for atoms at rest. Velocities are for the γ ray of 89.4 keV. The coupling is eQVzz, for the excited level's tabulated quadrupole moment Q of +231 mb (Stone, IAEA, INDC(NDS)-0833, 2021).", "The isomer shift is against Ru metal, from the density at the nucleus by a straight line that is fitted to the measured shifts of 11 sites. Four of those are complex ions, which we calculated in salts of our own choice. We haven't compared this nucleus's calculated couplings with measured ones.", "Spin–orbit coupling is left out, which can move the gradients at and beside In. In our tests it moved some heavy elements' by next to nothing, and Bi's in Bi₂Se₃ by over half."], "structure": {"cell": {"a": 8.254, "b": 12.639, "c": 4.919}, "sites": [["La", "2a", 0, 0, 0], ["La", "4g", 0.1324, 0.3044, 0], ["La", "4h", 0.185, 0.5698, 0.5], ["Ru", "2c", 0, 0.5, 0], ["In", "4h", 0.0764, 0.8315, 0.5]], "relaxed_in": "r²SCAN", "starting_structure": "a calculated one from the Alexandria database"}, "values": {"sites": {"Ru": {"isomer_shift_mm_per_s": 0.29, "quadrupole_coupling_mm_per_s": 1.1, "Vzz_1e21_V_per_m2": 14.2, "asymmetry": 0.68, "Vzz_axis": "towards a neighbouring La"}}}, "ground_state": {"method": "r²SCAN", "program": "dft", "energy_above_hull_meV_per_atom": 22, "magnetic_order": "none"}, "notes_on_the_results": {"notes": ["By Löwdin's projections, Ru's d orbitals hold 7.50 electrons, and dxy + dx²−y² − (dxz + dyz)/2 − dz² is +0.08, with z along the axis of Vzz. These counts move charge from anions to cations, so they compare only between sites with like neighbours, and to about 0.03 electron. A positive imbalance makes Vzz more positive, but uneven p orbitals, which aren't counted, often outweigh it."]}, "run_times": {"this_property": ["r²SCAN single point with electric field gradients, 2 runs (16 atoms): 20 s (180 k-points) and 32 s (360 k-points) on 16 vCPUs (AMD EPYC).", "r²SCAN single point (16 atoms, 180 k-points): 21 s on 16 vCPUs (AMD EPYC).", "Together these used 19 vCPU-minutes."]}}